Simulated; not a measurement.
{"formula": "Ag3VSe3S", "space_group": "R3m", "property": "refractive index and optical absorption", "method": {"name": "r²SCAN+rVV10 by independent particles, moved to HSE06's gap, without excitons, local fields, phonons or spin–orbit coupling", "program": "dft", "known_error": "In our tests on 54 crystals with direct gaps over 1.2 eV, it missed the refractive index measured below the gap by 3% on average, while Abbe numbers were about a quarter too high, and absorption near the edge was often only half the measured."}, "notes": ["The onsets share the error of HSE06's gap. In our tests on nine compounds of Cu with an early transition metal, HSE06 was usually too wide, by 0.3 eV on average, and in two such oxides of Ag it was within 0.25.", "Coordinates of k are in the reciprocal axes of the conventional cell.", "The remaining notes are on the crystal's structure and ground state.", "r²SCAN+rVV10 puts Cu's and Ag's filled d levels too high, so such a compound's gap is typically 0.6 to 1.1 eV too narrow, and can close."], "caution": "Some of these results are doubtful; see the notes after them.", "values": {"refractive_index_at_long_wavelengths": 2.56, "electronic_permittivity": 6.55, "refractive_index_at_589_nm": 3.26, "refractive_index_at_589_nm_by_polarisation": {"across c": 3.26, "along c": 3.25}, "birefringence_at_long_wavelengths": 0.006, "birefringence_at_589_nm": 0.015, "abbe_number": null, "onset_of_direct_absorption_at_1_per_μm_eV": 2.04, "onset_above_band_gap_eV": 0.49, "onset_of_direct_absorption_at_10_per_μm_eV": 2.28, "direct_absorption_at_589_nm_per_μm": 3.3, "efficiency_of_an_ideal_solar_cell_0.5_μm_thick_by_direct_absorption_percent": 16.1}, "structure": {"cell": {"a": 8.378, "c": 10.852}, "sites": [["Ag", "9b", 0.1674, 0.8326, 0], ["V", "3a", 0, 0, 0.1655], ["Se", "9b", 0.1562, 0.8438, 0.2374], ["S", "3a", 0, 0, 0.9614]], "relaxed_in": "r²SCAN+rVV10", "starting_structure": "a calculated one from the Open Quantum Materials Database"}, "ground_state": {"method": "r²SCAN+rVV10", "program": "dft", "energy_above_hull_meV_per_atom": 92, "magnetic_order": "none"}, "notes_on_the_results": {"notes": ["Every transition is moved up by 0.83 eV, which makes the least direct gap 1.85 eV, as in HSE06. The band gap in HSE06 is 1.55 eV, and without phonons nothing is absorbed between the two.", "The transition across r²SCAN+rVV10's least direct gap, at the zone-boundary point k = (0, 0.5, 1), is forbidden or nearly so: its Kane energy 2|p|²/m is under 0.01 eV. No transition at that point up to 3.0 eV higher has a mean Kane energy of 1 eV.", "The polarisations' onsets lie close together: their spread, from where one reaches 1 per μm to where all do, is 0.06 eV.", "Up to 9 eV, the mean ε₂, smoothed, has peaks of 6.6 at 2.5 eV, 6.0 at 3.2 eV, 7.1 at 4.7 eV and 5.3 at 7.9 eV.", "Light of 589 nm lies above the direct gap, so the index there is the real part of a complex one, which we haven't tested and which can change fast with the wavelength. The mean index rises by 0.0531 from 656 to 486 nm, for an Abbe number of 42.6, which doesn't count, since the crystal absorbs at or near those wavelengths.", "Sunlight (AM1.5G) offers 27.3 mA/cm² above the band gap of 1.55 eV, of which a film 500 nm thick on a mirror, with no reflection at its front, absorbs 14.2 by direct transitions. With only the radiative loss of a perfect absorber with that gap, a film's efficiency would be 16.1%. With so indirect a gap a real film also absorbs with a phonon's help, as silicon does, and could be far more efficient."]}, "run_times": {"this_property": ["HSE06 single point with band energies (8 atoms, 80 k-points, bands at 3 k-points): 46 s on 16 vCPUs (AMD EPYC).", "r²SCAN+rVV10 single point with independent-particle optics, 2 runs (8 atoms, 175 k-points): 30 s (1 k-point for the optics, 18 empty bands) and 3.6 min (45 empty bands) on 4 vCPUs (AMD EPYC).", "Together these used 29 vCPU-minutes."]}}